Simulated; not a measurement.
{"formula": "Y2Pd3ZnGa4", "space_group": "P-4m2", "property": "optical response and colour of a metal", "method": {"name": "r²SCAN", "program": "dft", "known_error": "In our tests on 21 metals, its reflectance near 633 nm missed the measured one by 4 percentage points in the median, but by 19 to 28 in copper, TiN and AuAl₂, and in an earlier test by 38 in VN."}, "notes": ["The spectrum is that of independent particles, without local fields or spin–orbit coupling. The free electrons' damping isn't calculated, but taken as 0.1 eV. The transitions between bands are smeared by 0.1 eV, and their lifetimes, which would smooth peaks and dips, are left out.", "A reflectance is a flat surface's at normal incidence, and the colour is that of its mirror reflection in daylight. They and ε are means over polarisations. The film is free-standing and has that mean ε, and the sunlight is AM1.5G. The sphere is far smaller than the wavelength, and a value for a range is a mean over photon energy.", "The lowest plasmon is taken as the first energy at which ε₁ rises through zero with an ε₂ under 2, or under 5 if that zero is sharp. The strongest peak of energy loss can lie far higher. Over 8 eV ε₁ often grazes zero, so the plasmon can be many eV wide, and another zero could have counted. Its energy hasn't been tested against measurement."], "structure": {"cell": {"a": 4.131, "c": 10.712}, "sites": [["Y", "2g", 0, 0.5, 0.2515], ["Pd", "1a", 0, 0, 0], ["Pd", "2g", 0, 0.5, 0.6354], ["Zn", "1b", 0.5, 0.5, 0], ["Ga", "1c", 0.5, 0.5, 0.5], ["Ga", "1d", 0, 0, 0.5], ["Ga", "2g", 0, 0.5, 0.8641]], "relaxed_in": "r²SCAN", "starting_structure": "a calculated one from the Alexandria database"}, "values": {"unscreened_plasma_energy_of_free_electrons_eV": 5.19, "least_unscreened_plasma_energy_over_polarisations_eV": 3.43, "polarisation_of_plasmon_and_onset": "across c", "lowest_plasmon_eV": 13.54, "interband_onset_eV": null, "reflectance_percent": {"450 nm": 44, "550 nm": 60, "633 nm": 68, "650 nm": 70}, "permittivity_at_633_nm": {"ε1": -10, "ε2": 10}, "interband_ε2": {"0.5 eV": 88, "0.75 eV": 47, "1 eV": 32, "1.25 eV": 22, "1.5 eV": 15, "2 eV": 9.4, "3 eV": 7.0, "5 eV": 7.0}, "plasmonic_quality_−ε1/ε2_at_633_nm": 0.99, "colour_CIELAB": {"L*": 81, "a*": 3, "b*": 16, "C*": 16}, "sunlight_absorbed_by_an_opaque_piece_percent": 32, "daylight_through_a_10_nm_film_percent": 42, "width_of_hyperbolic_range_eV": 0.0, "absorption_of_a_small_sphere_in_water_um2_per_um3": {"400 to 700 nm": 29, "700 to 1350 nm": 4.2}, "mean_interband_ε2_from_800_to_2500_nm": 36}, "ground_state": {"method": "r²SCAN", "program": "dft", "energy_above_hull_meV_per_atom": 47, "magnetic_order": "none"}, "notes_on_the_results": {"notes": ["The free electrons' plasma energy is 5.19 eV (5.9 across c and 3.4 along c). The plasmon is given for light polarised across c, where the crystal conducts best. That polarisation's ε₁ first rises through zero at 3.20 eV, but with an ε₂ of 6.0 that is too damped to count as a plasmon. The lowest zero that is sharp, or has little loss, is the plasmon at 13.54 eV.", "Up to 8 eV, the mean ε₂ of the transitions between bands has a local peak of 10 at 3.8 eV. For light polarised across c, the ε₂ of the transitions between bands is already over 1 at 0.3 eV, the lowest energy that is looked at, so no onset is given. A clear window, in which it stays under 1 just above the plasmon, is looked for only where the plasmon lies under 5 eV.", "Between 0.5 and 5 eV, a small sphere of it in water absorbs with its most prominent peak at 3.04 eV, where its cross-section for each volume is 41 μm² per μm³ and ε is −1.5 + 6.3i for the polarisation that absorbs most. By 5 eV that cross-section has risen further, to 71. The sphere's plasmon needs ε₁ near −3.5 and a small ε₂.", "From 2.55 eV to 3.19 eV, ε₁ is negative for one polarisation and positive for another, and that is the widest of several such stretches. But to count as hyperbolic it has to be larger in size than ε₂ in both, and no such range is 0.05 eV wide. Within that stretch it comes nearest at 2.68 eV, where ε is −3.2 + 7.8i across c and 2.0 + 7.2i along c."]}, "run_times": {"this_property": ["r²SCAN single point with independent-particle optics (10 atoms, 324 k-points, 162-point k-mesh for the optics, 153 bands, k·p interpolation between the k-points): 2.0 min on 4 vCPUs (AMD EPYC)."]}}